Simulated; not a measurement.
{"formula": "C3H8AgN5S3", "space_group": "C2/c", "property": "relaxed structure and formation energy", "method": {"name": "r²SCAN+rVV10", "program": "dft", "known_error": "On molecular and organic crystals with hydrogen in our tests, none with a Hubbard U, it put 14 formation energies 0.1 eV per atom below their measured enthalpies, and made volumes 5% too small, on average. Its competing phases and elements may have used any of our builds. Put on one zero, their energies agreed within 0.13 meV per atom in nine of ten, but about one magnetic run in fifty ended in another state."}, "notes": ["The hull is built from a list of measured and predicted phases of these elements, in the same method. Most of those were relaxed by a learned potential and then loosely by DFT, which in a few left the potential's cell as it was.", "In our tests the cohesive energies of 22 transition metals missed by 0.4 eV per atom on average, and a compound carries its elements' errors in proportion.", "The formation energy leaves out zero-point energy, which matters with so much hydrogen, and in our tests those of compounds rich in N–H bonds lay 0.06 to 0.19 eV per atom below their measured enthalpies.", "The cohesive energy is relative to free atoms, and not to free molecules.", "An organic compound can lie far above the hull and still keep, since its bonds change only over high barriers.", "The groups are judged by their atoms' distances, and leave out bonds to metals.", "A label such as C1 counts that element's sites, in the structure's order.", "The formation energy is relative to fcc Ag, graphite, N₂ molecules, H₂ molecules and orthorhombic S₈.", "Our list of phases has no other structure of this formula, so none was compared.", "r²SCAN+rVV10 puts Cu's and Ag's filled d levels too high, so such a compound's gap is typically 0.6 to 1.1 eV too narrow, and can close."], "values": {"formation_energy_eV_per_atom": -0.178, "energy_above_hull_meV_per_atom": 57, "cohesive_energy_eV_per_atom": 4.09, "band_gap_eV": 3.64, "gap_is_direct": true, "least_direct_gap_eV": 3.64, "density_g_per_cm3": 2.24, "volume_Å3_per_atom": 11.78, "magnetic_order": "none", "covalent_groups_of_non_metals_per_formula_unit": {"CH4N2S": 2, "CNS": 1}, "dimensions_of_bonding": 0, "is_polar": false, "nearest_neighbours_Å": {"N–H": 1.01, "C–N": 1.18, "C–S": 1.65, "Ag–S": 2.46}, "neighbours": {"Ag": "4 S (2 at 2.46, 1 at 2.62 and 1 at 3.07 Å) and 1 Ag at 2.97 Å [AgS₄, with angles of 84 to 124°; 1 more S at 3.67 Å]", "C1 and C2": "2 N at 1.32 to 1.33 Å (119° apart) and 1 S at 1.72 to 1.73 Å", "C3": "1 N at 1.18 Å and 1 S at 1.65 Å (N–C–S 178°)", "N1, N2, N3 and N4": "2 H at 1.01 to 1.02 Å (118 to 119° apart) and 1 C at 1.32 to 1.33 Å", "N5": "1 C at 1.18 Å", "H1": "1 N at 1.02 Å, facing 1 N at 1.97 Å (N–H···N 167°)", "H2": "1 N at 1.02 Å, facing 1 N at 2.04 Å (N–H···N 163°)", "H3, H4 and H8": "1 N at 1.01 Å, facing 1 S at 2.50 to 2.59 Å (N–H···S 146 to 163°)", "H5 and H7": "1 N at 1.01 to 1.02 Å, facing 1 S at 2.39 Å (N–H···S 160 to 174°)", "H6": "1 N at 1.01 Å, facing 1 N at 2.69 Å (N–H···N 132°)", "S1": "1 C at 1.73 Å and 2 Ag at 2.46 and 3.07 Å", "S2 and S3": "1 C at 1.65 to 1.72 Å and 1 Ag at 2.46 to 2.62 Å (C–S–Ag 101 to 109°)"}, "shortest_distances_of_other_pairs_Å": {"Ag–C": 3.33}, "lowest_mixture_of_other_formulas": [{"formula": "C3H6N6", "space_group": "P2_1/c", "share_of_atoms": 0.5, "formation_energy_eV_per_atom": -0.23}, {"formula": "(NH4)2S5", "space_group": "P2_1/c", "share_of_atoms": 0.375, "formation_energy_eV_per_atom": -0.3, "structure_is_from": "the Materials Project"}, {"formula": "Ag2S", "space_group": "P2_1/c", "share_of_atoms": 0.075, "formation_energy_eV_per_atom": -0.107, "structure_is_from": "the Materials Project"}, {"formula": "C", "share_of_atoms": 0.05}], "energy_above_that_mixture_meV_per_atom": 57}, "measured": ["Measured at 100 K: a = 11.027 Å, b = 13.794 Å, c = 13.691 Å and β = 111.89° (Bowmaker et al., Dalton Transactions, 2009; COD 7000924). The relaxed volume is 2.4% smaller. In the measured cell, the relaxed fractional coordinates put every atom but H within 0.10 Å of its measured place, and every H within 0.24 Å. A measured place of H is often rough, above all where it was found with X-rays, which hardly see H and put it too near the atom that it is bonded to.", "Measured: volume 12.08 Å³/atom (100 K, diffraction)."], "structure": {"cell": {"a": 10.991, "b": 13.779, "c": 13.405, "beta": 111.77}, "sites": [["Ag", "8f", 0.0151, 0.0405, 0.1065], ["C", "8f", 0.0025, 0.2105, 0.6242], ["C", "8f", 0.0377, 0.2867, 0.1447], ["C", "8f", 0.1937, 0.4962, 0.4849], ["N", "8f", 0.0386, 0.3029, 0.6327], ["N", "8f", 0.0918, 0.2755, 0.3978], ["N", "8f", 0.0862, 0.3754, 0.1718], ["N", "8f", 0.1173, 0.1881, 0.8822], ["N", "8f", 0.132, 0.4764, 0.8977], ["H", "8f", 0.0243, 0.358, 0.8689], ["H", "8f", 0.0261, 0.434, 0.1598], ["H", "8f", 0.1295, 0.3207, 0.6369], ["H", "8f", 0.1289, 0.2075, 0.4123], ["H", "8f", 0.1419, 0.1173, 0.8818], ["H", "8f", 0.1525, 0.3293, 0.3936], ["H", "8f", 0.1807, 0.239, 0.8747], ["H", "8f", 0.1836, 0.3839, 0.2125], ["S", "8f", 0.1132, 0.1222, 0.6215], ["S", "8f", 0.1431, 0.1903, 0.1641], ["S", "8f", 0.2228, 0.0448, 0.3935]], "relaxed_in": "r²SCAN+rVV10", "before_relaxation": {"source": "a measured one from the Crystallography Open Database", "space_group": "C2/c", "cell": {"a": 11.027, "b": 13.794, "c": 13.691, "beta": 111.89}, "sites": [["Ag", "8f", 0.0133, 0.0436, 0.1049], ["C", "8f", 0.0035, 0.2076, 0.6224], ["C", "8f", 0.0406, 0.2876, 0.1461], ["C", "8f", 0.1939, 0.4958, 0.4883], ["N", "8f", 0.039, 0.2996, 0.6295], ["N", "8f", 0.0882, 0.2767, 0.3951], ["N", "8f", 0.0891, 0.3761, 0.1735], ["N", "8f", 0.1145, 0.1855, 0.8812], ["N", "8f", 0.1325, 0.4753, 0.9046], ["H", "8f", 0.0158, 0.3452, 0.8683], ["H", "8f", 0.036, 0.4259, 0.1641], ["H", "8f", 0.1175, 0.3153, 0.632], ["H", "8f", 0.1223, 0.2188, 0.4137], ["H", "8f", 0.1394, 0.1245, 0.8859], ["H", "8f", 0.1395, 0.3275, 0.4037], ["H", "8f", 0.1683, 0.2318, 0.879], ["H", "8f", 0.1742, 0.3849, 0.2009], ["S", "8f", 0.1128, 0.1194, 0.6184], ["S", "8f", 0.1455, 0.1917, 0.164], ["S", "8f", 0.2217, 0.0472, 0.3922]]}}, "notes_on_the_results": {"notes": ["DFT reaches this structure both by itself and after a learned potential has taken the relaxation's first steps. No distortion of lower symmetry was looked for, except any that an order of spins or orbitals brings, so the crystal may be unstable against one.", "Through its 4 S, Ag shares an edge with 1 Ag. That count leaves out C and N.", "The strongest bonds, judged by their lengths, form separate Ag₂C₆N₁₀H₁₆S₆ groups, and the shortest contact between those is N–H at 1.97 Å. Between atoms other than H it is N–N at 2.97 Å.", "The relaxed crystal is itself among the listed phases, and the Materials Project or the COD lists a sample in its space group.", "No moments survive from a start with parallel spins.", "The band gap is direct, at Γ."]}, "run_times": {"relaxation_and_ground_state": ["The learned potential PET-MAD, first guess at the structure, which DFT may not use (80 atoms): 27 s on 4 vCPUs (Intel Xeon).", "r²SCAN+rVV10 single point, 2 runs (80 atoms, 12 k-points, spin-polarised): 27 to 35 s each on 16 vCPUs (Intel Xeon).", "r²SCAN+rVV10 relaxation, 4 runs (80 atoms): from 13 s (9 k-points, 7 steps) to 58 s (12 k-points, 12 steps) on 16 vCPUs, summing to 2.1 min.", "r²SCAN+rVV10 single point with band energies, 2 runs (80 atoms, 12 k-points): 14 s (bands at 6 k-points) and 44 s (bands at 56 k-points) on 16 vCPUs (Intel Xeon).", "Together these used 68 vCPU-minutes."]}}